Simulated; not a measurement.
{"formula": "Ca2InSbO6", "space_group": "C2/m", "property": "phonon spectrum", "method": {"name": "harmonic phonons by finite displacements in r²SCAN", "program": "Our DFT code for the forces and phonopy 4.13 for the interpolation, with our own scripts for the force constants and sums", "known_error": "In our tests of r²SCAN, 11 of 136 crystals with a measured structure had an imaginary mode, and in 7 crystals whose lowest mode was at 20i to 73i cm⁻¹, VASP's lay within 9 cm⁻¹ of it."}, "notes": ["The force constants are from frozen waves at 6 distinct wavevectors, on a superlattice that is at least 11 Å across.", "The LO–TO splitting is from Born charges and ε∞ found by perturbation theory in our DFT code with r²SCAN.", "The optical frequencies at Γ are without the shift of the longitudinal modes.", "The zone's boundary is listed only where a wave doubles the cell.", "The dispersion's lines are in the reciprocal axes of the conventional cell, and run from Γ up to the wave that doubles the primitive cell. A point with * is interpolated, which is least sure for the lowest branches, and can make a real mode imaginary. At ζ = 0 the longitudinal modes have their shift for that direction.", "A negative frequency is an imaginary one.", "Wavevectors q are in the reciprocal axes of the conventional cell.", "The values leave out spin–orbit coupling.", "The remaining notes are on the crystal's structure and ground state.", "The gap in r²SCAN is typically 20 to 30% too narrow, by our tests."], "caution": "Some of these results are doubtful; see the notes after them.", "structure": {"cell": {"a": 9.688, "b": 5.649, "c": 5.622, "beta": 124.76}, "sites": [["Ca", "4i", 0.2483, 0, 0.7257], ["In", "2a", 0, 0, 0], ["Sb", "2d", 0, 0.5, 0.5], ["O", "4i", 0.2635, 0, 0.1516], ["O", "8j", 0.0636, 0.257, 0.3256]], "relaxed_in": "r²SCAN", "starting_structure": "a calculated one from the Alexandria database"}, "values": {"has_imaginary_modes": true, "most_imaginary_frequency_cm-1": -134, "most_imaginary_at": "q = (1, 0, 0)", "highest_frequency_cm-1": 763, "optical_frequencies_at_gamma_cm-1": [59, 99, 126, 186, 207, 208, 215, 225, 232, 236, 250, 252, 298, 323, 328, 339, 347, 400, 405, 405, 456, 520, 545, 613, 644, 684, 746], "highest_longitudinal_frequency_at_gamma_cm-1": 763, "frequencies_at_zone_boundary_cm-1": {"q = (1, 0, 0)": [-134, 88, 96, 125, 134, 160, 160, 173, 176, 203, 204, 210, 212, 276, 289, 324, 330, 343, 365, 380, 402, 435, 461, 484, 550, 603, 642, 669, 675, 749], "q = (1, 0, 1/2)": [-57, 84, 104, 126, 126, 137, 138, 153, 210, 219, 232, 238, 240, 244, 250, 310, 328, 339, 358, 362, 380, 422, 471, 505, 571, 592, 601, 603, 748, 750], "q = (0, 0, 1/2)": [-35, 35, 104, 112, 146, 149, 151, 157, 180, 215, 220, 237, 247, 251, 258, 299, 320, 339, 351, 378, 387, 395, 485, 497, 585, 595, 597, 608, 744, 750], "q = (1/2, 1/2, 0)": [56, 77, 107, 109, 155, 161, 184, 196, 202, 209, 211, 243, 246, 254, 269, 314, 318, 339, 367, 367, 408, 425, 443, 450, 568, 588, 626, 630, 739, 747], "q = (1/2, 1/2, 1/2)": [89, 96, 124, 133, 146, 151, 155, 163, 181, 210, 215, 230, 257, 259, 275, 299, 328, 347, 355, 380, 386, 416, 463, 480, 530, 609, 658, 666, 716, 726]}, "dispersion_cm-1": {"(ζ, 0, 0)": {"ζ = 0": [0, 0, 0, 59, 99, 126, 187, 207, 208, 225, 232, 236, 248, 252, 268, 298, 323, 328, 339, 399, 405, 405, 456, 467, 520, 545, 644, 679, 710, 746], "ζ = 1/2*": [-109, 67, 81, 116, 131, 157, 161, 183, 186, 199, 213, 216, 236, 266, 281, 323, 326, 340, 341, 394, 395, 431, 453, 475, 545, 560, 641, 673, 694, 748], "ζ = 1": [-134, 88, 96, 125, 134, 160, 160, 173, 176, 203, 204, 210, 212, 276, 289, 324, 330, 343, 365, 380, 402, 435, 461, 484, 550, 603, 642, 669, 675, 749]}, "(0, ζ, 0)": {"ζ = 0": [0, 0, 0, 99, 126, 145, 186, 208, 214, 215, 225, 232, 236, 250, 269, 310, 328, 339, 347, 400, 405, 405, 417, 456, 520, 545, 613, 684, 746, 749], "ζ = 1/2*": [68, 88, 121, 126, 127, 156, 163, 177, 198, 221, 224, 245, 247, 268, 277, 311, 317, 338, 348, 374, 408, 424, 445, 456, 554, 606, 623, 636, 733, 751], "ζ = 1": [-134, 88, 96, 125, 134, 160, 160, 173, 176, 203, 204, 210, 212, 276, 289, 324, 330, 343, 365, 380, 402, 435, 461, 484, 550, 603, 642, 669, 675, 749]}, "(0, 0, ζ)": {"ζ = 0": [0, 0, 0, 59, 99, 126, 186, 207, 208, 222, 226, 232, 236, 252, 263, 298, 323, 328, 342, 381, 405, 405, 456, 494, 520, 545, 643, 644, 746, 748], "ζ = 1/4*": [-48, 64, 73, 110, 121, 138, 166, 169, 200, 202, 215, 230, 230, 264, 278, 311, 317, 323, 343, 387, 398, 398, 466, 498, 542, 563, 630, 633, 745, 750], "ζ = 1/3*": [-51, 69, 82, 121, 142, 147, 149, 159, 194, 194, 217, 232, 239, 263, 271, 306, 321, 327, 345, 387, 393, 395, 474, 499, 557, 574, 620, 625, 744, 750], "ζ = 1/2": [-35, 35, 104, 112, 146, 149, 151, 157, 180, 215, 220, 237, 247, 251, 258, 299, 320, 339, 351, 378, 387, 395, 485, 497, 585, 595, 597, 608, 744, 750]}}, "density_of_states": {"bin_width_cm-1": 40, "percent_of_modes": [0, 3, 8, 9, 10, 10, 9, 4, 9, 6, 4, 5, 2, 2, 4, 4, 3, 1, 6, 0], "percent_imaginary": 1.2}, "mean_frequency_cm-1": null, "zero_point_energy_meV_per_atom": null, "vibrational_entropy_J_per_K_mol_atoms": null, "isochoric_heat_capacity_J_per_K_mol_atoms": null}, "ground_state": {"method": "r²SCAN", "program": "our DFT code", "energy_above_hull_meV_per_atom": 32, "magnetic_order": "none"}, "notes_on_the_results": {"notes": ["There are imaginary modes at 3 of the 6 wavevectors that were calculated. The lowest calculated mode is 134i cm⁻¹ at the zone-boundary point q = (1, 0, 0). It has 63% of its kinetic energy on O and 37% on Ca. O moves furthest. So the crystal would distort at 0 K, unless zero-point motion prevents it. Heat can make such a structure stable, which harmonic phonons can't show.", "The sums over the modes don't count as values, since they need every mode to be real. With every imaginary mode, which is 1.2% of all, taken as a real one of the same size, the sums over the zone give a mean frequency of 332 cm⁻¹, a zero-point energy of 61.7 meV per atom, and at 298 K an entropy of 21.1 and a heat capacity of 19.7 J/(K·mol of atoms).", "The remaining notes are on the crystal's structure and ground state.", "The crystal lies 32 meV per atom above another structure of this formula, one from OQMD in space group P2_1/c."]}, "run_times": {"this_property": ["Our DFT code, r²SCAN single point, 23 runs (10 atoms, 128 k-points): 11 to 17 s each on 4 vCPUs (AMD EPYC), summing to 5.8 min.", "Our DFT code, r²SCAN single point, 62 runs (20 atoms, 64 k-points): 7 to 18 s each on 16 vCPUs (AMD EPYC), summing to 11 min.", "Our DFT code, r²SCAN DFPT permittivity and Born charges with their ground state (10 atoms, 4×4×4 k-mesh, further k-points of its own for the field's response): 21 s on 16 vCPUs (AMD EPYC).", "phonopy, phonon spectrum and thermal properties from given force constants (10 atoms): 4 s on 4 vCPUs (AMD EPYC).", "phonopy, phonon density of states from given force constants (10 atoms): 3 s on 4 vCPUs (AMD EPYC).", "phonopy, phonon dispersion from given force constants (10 atoms): 2 s on 4 vCPUs (AMD EPYC).", "Together these used 3.3 vCPU-hours."]}}